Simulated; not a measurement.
{"formula": "Au2InAlTe4", "space_group": "I-4", "property": "refractive index and optical absorption", "method": {"name": "r²SCAN+rVV10 by independent particles, moved to HSE06's gap, without excitons, local fields, phonons or spin–orbit coupling", "program": "dft", "known_error": "In our tests on 54 crystals with direct gaps over 1.2 eV, it missed the refractive index measured below the gap by 3% on average, while Abbe numbers were about a quarter too high, and absorption near the edge was often only half the measured."}, "notes": ["The remaining notes are on the crystal's structure and ground state.", "The ground state's two gaps alone don't show whether spin–orbit coupling has inverted the bands.", "Without spin–orbit coupling, a narrow gap in r²SCAN+rVV10 of a compound of Sb, Te, Hg or Tl can be too wide as well as too narrow.", "With spin–orbit coupling a gap in r²SCAN+rVV10 is usually too narrow, unless the bands are inverted, so it needn't be nearer the real one than the gap without."], "caution": "Some of these results are doubtful; see the notes after them.", "values": {"refractive_index_at_long_wavelengths": 3.4, "electronic_permittivity": 11.5, "refractive_index_at_589_nm": 4.32, "refractive_index_at_589_nm_by_polarisation": {"across c": 4.41, "along c": 4.14}, "birefringence_at_long_wavelengths": 0.015, "birefringence_at_589_nm": 0.27, "abbe_number": null, "onset_of_direct_absorption_at_1_per_μm_eV": 0.72, "onset_above_band_gap_eV": 0.1, "onset_of_direct_absorption_at_10_per_μm_eV": 1.81, "direct_absorption_at_589_nm_per_μm": 28, "efficiency_of_an_ideal_solar_cell_0.5_μm_thick_by_direct_absorption_percent": 19.0}, "structure": {"cell": {"a": 6.312, "c": 12.503}, "sites": [["Au", "2a", 0, 0, 0], ["Au", "2c", 0, 0.5, 0.25], ["In", "2b", 0, 0, 0.5], ["Al", "2d", 0, 0.5, 0.75], ["Te", "8g", 0.2375, 0.2502, 0.8694]], "relaxed_in": "r²SCAN+rVV10", "starting_structure": "a calculated one from the Open Quantum Materials Database"}, "ground_state": {"method": "r²SCAN+rVV10", "program": "dft", "energy_above_hull_meV_per_atom": 46, "magnetic_order": "none"}, "notes_on_the_results": {"notes": ["Every transition is moved up by 0.42 eV, which makes the least direct gap 0.63 eV, as in HSE06. That is also its band gap.", "The transition across r²SCAN+rVV10's least direct gap, at Γ, is allowed: its Kane energy 2|p|²/m is 2.99 eV, as a mean over polarisations (0.00 across c and 9.0 along c). Another strong transition lies only 0.08 eV higher, and isn't counted.", "Some polarisation reaches 1 per μm at 0.65 eV, and at 0.75 eV all of them do, a spread of 0.09 eV. By axis, it is first reached at 0.75 eV across c and 0.65 eV along c.", "Up to 8 eV, the mean ε₂, smoothed, has peaks of 12 at 2.2 eV, 12 at 4.5 eV and 9.8 at 5.7 eV.", "Light of 589 nm lies above the direct gap, so the index there is the real part of a complex one, which we haven't tested and which can change fast with the wavelength. The mean index doesn't rise from 656 nm to 486, where it is 4.01 and 2.89, so it has no Abbe number.", "Sunlight (AM1.5G) offers 61.4 mA/cm² above the band gap of 0.63 eV, of which a film 500 nm thick on a mirror, with no reflection at its front, absorbs 58.2. With only the radiative loss of a perfect absorber with that gap, a film's efficiency would be 19.0%. That is as uncertain as the absorption near the edge.", "The shift exceeds the gap that it corrects, so the strength of the absorption near the edge is uncertain. If p, d or f levels of Au and Te form a band edge, spin–orbit coupling mixes them, which can shrink the spread between polarisations.", "Spin–orbit coupling, which is left out, narrows the least direct gap by 0.21 eV, and may move the onsets by as much. A solar cell's efficiency could be far from this one.", "Spin–orbit coupling may invert these bands, which would make this spectrum's edge false.", "The onsets share the error of HSE06's gap. In our tests on 27 semiconductors to which it gave under 1 eV, HSE06 missed the measured gap by 0.2 eV on average."]}, "run_times": {"this_property": ["HSE06 single point with band energies, 2 runs (8 atoms, 75 k-points): 44 s (bands at 1 k-point) and 53 s (bands at 3 k-points) on 16 vCPUs (AMD EPYC).", "r²SCAN+rVV10 single point with independent-particle optics, 2 runs (8 atoms, 128 k-points): 40 s (1 k-point for the optics, 12 empty bands) and 7.3 min (44 empty bands) on 4 vCPUs (AMD EPYC).", "Together these used 58 vCPU-minutes."]}}